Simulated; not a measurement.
{"formula": "CaAu3Ga2", "space_group": "P6_3/mmc", "property": "electric field gradients and quadrupole couplings", "method": {"name": "r²SCAN", "program": "dft", "known_error": "These runs use's own PAW data, which differ from the ground state's."}, "notes": ["The gradients are for atoms at rest. Vzz is the tensor's principal value of largest size. A coupling is the size of eQVzz/h, for the isotope's tabulated quadrupole moment Q (Stone, IAEA, INDC(NDS)-0833, 2021). A site's number counts its element's sites in the structure's order.", "Spin–orbit coupling is left out, which can move the gradients at and beside Au. In our tests it moved some heavy elements' by next to nothing, and Bi's in Bi₂Se₃ by over half."], "caution": "Some of these results are doubtful; see the notes after them.", "structure": {"cell": {"a": 4.488, "c": 13.338}, "sites": [["Ca", "2b", 0, 0, 0.25], ["Au", "2a", 0, 0, 0], ["Au", "4f", "1/3", "2/3", 0.1117], ["Ga", "4f", "1/3", "2/3", 0.6011]], "relaxed_in": "r²SCAN", "starting_structure": "a calculated one from the Alexandria database"}, "values": {"sites": {"Ca": {"Vzz_1e21_V_per_m2": -0.51, "asymmetry": 0.0, "isotope": "43Ca", "quadrupole_coupling_size_MHz": 0.505, "highest_NQR_line_MHz": 0.108}, "Au1": {"Vzz_1e21_V_per_m2": 4.75, "asymmetry": 0.0, "Vzz_axis": "along c", "isotope": "197Au", "quadrupole_coupling_size_MHz": 62.8, "highest_NQR_line_MHz": 31.4}, "Au2": {"Vzz_1e21_V_per_m2": 14.8, "asymmetry": 0.0, "Vzz_axis": "along c (towards a neighbouring Ga)", "isotope": "197Au", "quadrupole_coupling_size_MHz": 195, "highest_NQR_line_MHz": 97.7}, "Ga": {"Vzz_1e21_V_per_m2": 7.27, "asymmetry": 0.0, "isotope": "69Ga", "quadrupole_coupling_size_MHz": 30.1, "highest_NQR_line_MHz": 15.0}}}, "ground_state": {"method": "r²SCAN", "program": "dft", "energy_above_hull_meV_per_atom": 52, "magnetic_order": "none"}, "notes_on_the_results": {"notes": ["At Au1, a coarser mesh of k-points changes the gradient by 20%.", "At Au2, a coarser mesh of k-points changes the gradient by 8%.", "By Löwdin's projections in the DFT code, Au1's d orbitals hold 9.67 electrons, and dxy + dx²−y² − (dxz + dyz)/2 − dz² is −0.01, with z along the axis of Vzz; Au2's d orbitals hold 9.61 electrons, and dxy + dx²−y² − (dxz + dyz)/2 − dz² is −0.04, with z along the axis of Vzz. These counts move charge from anions to cations, so they compare only between sites with like neighbours, and to about 0.03 electron. A positive imbalance makes Vzz more positive, but uneven p orbitals, which aren't counted, often outweigh it.", "The gradient at Au1 and Au2 is less sure than the known error says. Those of linear gold(I) were 11 to 38% too small, and those of square-planar gold(III) up to 1.9 mm/s off, most of all where the measured one is near zero.", "At Ca and Ga, a coarser mesh of k-points may change the gradient by up to a quarter, or by 0.04 × 10²¹ V/m² where it is small."]}, "run_times": {"this_property": ["r²SCAN single point with electric field gradients (12 atoms, 980 k-points): 40 s on 4 vCPUs (Intel Xeon).", "r²SCAN single point with electric field gradients on a coarser k-mesh as a check (12 atoms, 484 k-points): 43 s on 4 vCPUs (Intel Xeon).", "r²SCAN single point (12 atoms, 484 k-points): 41 s on 4 vCPUs (Intel Xeon).", "Together these used 8.3 vCPU-minutes."]}}